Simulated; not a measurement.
{"formula": "WSe2", "space_group": "P-6m2", "property": "effective masses", "method": {"name": "r²SCAN+rVV10 without spin–orbit coupling or phonons, as the bare bands' conductivity masses, averaged over each edge's carriers at 300 K", "program": "The DFT code and BoltzTraP2 26.3.1", "known_error": "In our tests against HSE06 with spin–orbit coupling, r²SCAN's mean masses were 8% off for the electrons of 12 semiconductors and 13% off for the holes of nine, which were mostly too light."}, "notes": ["A carrier's mass is the harmonic mean over directions.", "The distance to the next band is the least at one k-point, among the states within 0.1 eV of the edge.", "Spin–orbit coupling on its heavy atoms can change the masses markedly.", "Coordinates of k are in the reciprocal axes of the conventional cell.", "The remaining notes are on the crystal's structure and ground state.", "The gap in r²SCAN+rVV10 is typically 20 to 30% too narrow, by our tests.", "With spin–orbit coupling a gap in r²SCAN+rVV10 is usually too narrow, so it needn't be nearer the real one than the gap without."], "caution": "Some of these results are doubtful; see the notes after them.", "structure": {"cell": {"a": 3.297, "c": 7.185}, "sites": [["W", "1a", 0, 0, 0], ["Se", "2h", "1/3", "2/3", 0.2319]], "relaxed_in": "r²SCAN+rVV10", "starting_structure": "a calculated one from the Alexandria database"}, "values": {"electron_mass_mₑ": 0.63, "electron_masses_by_direction_mₑ": {"in the ab plane": 0.64, "along c": 0.6}, "electron_density_of_states_mass_mₑ": 2.0, "effective_density_of_conduction_states_at_300_K_per_cm3": 7.1e+19, "conduction_bottom_at": "near k = (0.18, 0.18, 0)", "distance_to_the_next_conduction_band_eV": 0.84, "hole_mass_mₑ": 0.99, "hole_masses_by_direction_mₑ": {"in the ab plane": 1.1, "along c": 0.87}, "hole_density_of_states_mass_mₑ": 1.3, "effective_density_of_valence_states_at_300_K_per_cm3": 3.6e+19, "valence_top_at": "A", "distance_to_the_next_valence_band_eV": 1.33}, "measured": ["Measured on WSe2 (1H monolayer, P63/mmc): hole mass 0.42 m_e (monolayer, doped, scanning SET compressibility).", "Measured on WSe2 (monolayer, P63/mmc): hole mass 0.45 m_e (monolayer, temperature dependence of Shubnikov-de Haas oscillation amplitude).", "Measured on WSe2 (2H (Bernal-stacked) bilayer, P63/mmc): hole mass 0.38 m_e (few layers, 2 layers, scanning SET compressibility).", "Measured on WSe2 (1H monolayer, P63/mmc): hole mass 0.4 m_e (monolayer, doped, scanning SET compressibility)."], "ground_state": {"method": "r²SCAN+rVV10", "program": "dft", "energy_above_hull_meV_per_atom": 27, "magnetic_order": "none"}, "notes_on_the_results": {"notes": ["With spin–orbit coupling the valence top is at H, so the holes' masses may differ from these.", "The remaining notes are on the crystal's structure and ground state.", "The crystal lies 27 meV per atom above another structure of this formula, a measured one (COD 9012193) in space group P6_3/mmc."]}, "run_times": {"this_property": ["r²SCAN+rVV10 single point with band energies, 6 runs (3 atoms, 196 k-points): from 7 s (bands at 84 k-points) to 11 s (bands at 320 k-points) on 4 vCPUs (AMD EPYC), summing to 52 s.", "BoltzTraP2, band interpolation and Boltzmann transport (3 atoms, 2 bands, 523 irreducible k-points): 12 s on 4 vCPUs (AMD EPYC).", "Together these used 4.3 vCPU-minutes."]}}